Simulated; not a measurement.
{"formula": "Sc2Os5B4", "space_group": "Pbam", "property": "orbital make-up of the electronic states", "method": {"name": "r²SCAN, with Löwdin's projections of the states", "program": "our DFT code", "known_error": "In our tests on 61 crystals, our DFT code and VASP agreed within 0.05 eV on a centre and 1 point on a share nine times in ten, but another choice of orbitals often changes a share by 10 to 60% of itself, and typically moves a centre by 0.1 eV, or by 0.3 for an early metal's d and 0.7 for a metal's p."}, "notes": ["Our DFT code projects the states on free atoms' orbitals, made orthogonal by Löwdin's method, and our own script averages over energy, so counts and shares are approximate.", "A shell's centre is the mean energy of the middle 80% of its filled states, over all its element's atoms, and its marks are the means around their 10% and 90% points. Its count includes its share of the bonds, so a formally empty shell has one too.", "Energies are from the Fermi level, and states are counted down to −12 eV, or −17 for Sc 3d and B 2p. A shell may have gaps between its marks, so its centre is a mean and needn't be a level. Weight in a distant band can pull a mark far out, and the centre too.", "Densities of states are of both spins, and are converged to about 5%, except beside narrow peaks and in dips. Those at the Fermi level are averaged over about 0.1 eV, so beside a steep edge they take in its tail.", "The rest of the states lies in shells that aren't named, such as most elements' outer s, or in no orbital, as between the atoms. Most metals' empty p shells aren't projected on, so their neighbours' counts and shares take in part of that weight.", "The d shell of Sc is wide enough to take in part of the neighbours' states, so its weight in the filled states and at the Fermi level can be too high.", "These states are calculated without spin–orbit coupling, which would split Os 5d."], "values": {"filled_shells": {"Sc 3d": {"electrons_per_atom": 1.9, "centre_eV": -3.37, "lower_mark_eV": -7.1, "upper_mark_eV": -1.2}, "Os 5d": {"electrons_per_atom": 6.9, "centre_eV": -3.94, "lower_mark_eV": -7.3, "upper_mark_eV": -1.5}, "B 2p": {"electrons_per_atom": 2.6, "centre_eV": -5.57, "lower_mark_eV": -8.9, "upper_mark_eV": -2.6}}, "states_at_the_fermi_level_per_eV_per_atom": 0.15, "mean_states_per_eV_per_atom_in_ranges_from_the_fermi_level": {"−1.5 to 0 eV": 0.26, "−0.3 to 0 eV": 0.13, "0 to 0.3 eV": 0.16, "0 to 1.5 eV": 0.52}, "shares_at_the_fermi_level_percent": {"Os 5d": 49, "Sc 3d": 23, "B 2p": 10, "the rest": 18}, "states_at_the_fermi_level_per_eV_per_atom_of_its_element": {"Sc 3d": 0.19, "Os 5d": 0.16, "B 2p": 0.042}}, "structure": {"cell": {"a": 8.511, "b": 10.107, "c": 3.012}, "sites": [["Sc", "4g", 0.1559, 0.1806, 0], ["Os", "2b", 0, 0, 0.5], ["Os", "4h", 0.0959, 0.7382, 0.5], ["Os", "4h", 0.1587, 0.4521, 0.5], ["B", "4g", 0.0382, 0.5899, 0], ["B", "4g", 0.1484, 0.8984, 0]], "relaxed_in": "r²SCAN", "starting_structure": "a calculated one from the Materials Project"}, "ground_state": {"method": "r²SCAN", "program": "our DFT code", "energy_above_hull_meV_per_atom": 11, "magnetic_order": "none"}, "notes_on_the_results": {"notes": ["Within 1.5 eV of the Fermi level the density of states, per eV and atom and averaged over about 0.1 eV, is highest (0.83) at +1.25 eV. Within 1.5 eV of the Fermi level it is lowest (0.097) at −0.45 eV."]}, "run_times": {"this_property": ["Our DFT code, r²SCAN single point with density of states (22 atoms, 192 k-points, 1,232-point k-mesh for the density of states): 60 s on 16 vCPUs (AMD EPYC)."]}}